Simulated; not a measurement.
{"formula": "YIr2Ga3", "space_group": "Cmcm", "property": "optical response and colour of a metal", "method": {"name": "r²SCAN", "program": "dft", "known_error": "In our tests on 21 metals, its reflectance near 633 nm missed the measured one by 4 percentage points in the median, but by 19 to 28 in copper, TiN and AuAl₂, and in an earlier test by 38 in VN."}, "notes": ["The spectrum is that of independent particles, without local fields or spin–orbit coupling. The free electrons' damping isn't calculated, but taken as 0.1 eV. The transitions between bands are smeared by 0.1 eV, and their lifetimes, which would smooth peaks and dips, are left out.", "A reflectance is a flat surface's at normal incidence, and the colour is that of its mirror reflection in daylight. They and ε are means over polarisations. The film is free-standing and has that mean ε, and the sunlight is AM1.5G. The sphere is far smaller than the wavelength, and a value for a range is a mean over photon energy.", "The lowest plasmon is taken as the first energy at which ε₁ rises through zero with an ε₂ under 2, or under 5 if that zero is sharp. The strongest peak of energy loss can lie far higher. Over 8 eV ε₁ often grazes zero, so the plasmon can be many eV wide, and another zero could have counted. Its energy hasn't been tested against measurement."], "structure": {"cell": {"a": 9.236, "b": 7.939, "c": 5.659}, "sites": [["Y", "4c", 0, 0.1401, 0.25], ["Ir", "8e", 0.2748, 0, 0], ["Ga", "4c", 0, 0.517, 0.25], ["Ga", "8g", 0.1629, 0.7779, 0.25]], "relaxed_in": "r²SCAN", "starting_structure": "a calculated one from the Alexandria database"}, "values": {"unscreened_plasma_energy_of_free_electrons_eV": 4.53, "least_unscreened_plasma_energy_over_polarisations_eV": 3.97, "polarisation_of_plasmon_and_onset": "along b", "lowest_plasmon_eV": 15.19, "interband_onset_eV": null, "reflectance_percent": {"450 nm": 40, "550 nm": 52, "633 nm": 55, "650 nm": 56}, "permittivity_at_633_nm": {"ε1": -3.0, "ε2": 18}, "interband_ε2": {"0.5 eV": 28, "0.75 eV": 31, "1 eV": 37, "1.25 eV": 26, "1.5 eV": 21, "2 eV": 18, "3 eV": 9.0, "5 eV": 11}, "plasmonic_quality_−ε1/ε2_at_633_nm": 0.16, "colour_CIELAB": {"L*": 77, "a*": 0, "b*": 11, "C*": 11}, "sunlight_absorbed_by_an_opaque_piece_percent": 44, "daylight_through_a_10_nm_film_percent": 31, "width_of_hyperbolic_range_eV": 0.0, "absorption_of_a_small_sphere_in_water_um2_per_um3": {"400 to 700 nm": 19, "700 to 1350 nm": 5.6}, "mean_interband_ε2_from_800_to_2500_nm": 29}, "ground_state": {"method": "r²SCAN", "program": "dft", "energy_above_hull_meV_per_atom": 62, "magnetic_order": "none"}, "notes_on_the_results": {"notes": ["The free electrons' plasma energy is 4.53 eV (4.1 along a, 5.4 along b and 4.0 along c). The plasmon is given for light polarised along b, where the crystal conducts best. That polarisation's ε₁ first rises through zero at 3.04 eV, but with an ε₂ of 8.9 that is too damped to count as a plasmon. The lowest zero that is sharp, or has little loss, is the plasmon at 15.19 eV.", "Up to 8 eV, the mean ε₂ of the transitions between bands has a local peak of 36 at 1.0 eV. For light polarised along b, the ε₂ of the transitions between bands is already over 1 at 0.3 eV, the lowest energy that is looked at, so no onset is given. A clear window, in which it stays under 1 just above the plasmon, is looked for only where the plasmon lies under 5 eV.", "At 633 nm, by axis, ε is −0.30 + 28i along a, −8.8 + 16i along b and 0.18 + 11i along c. Depending on the polarisation, it reflects 59% along a, 63% along b and 43% along c, a contrast of 20 points.", "The absorption of a small sphere of it in water has no strong, clear peak between 0.5 and 5 eV, but rises to 40 μm² per μm³ by 5 eV. The sphere's plasmon needs ε₁ near −3.5 and a small ε₂.", "From 1.35 eV to 3.04 eV, ε₁ is negative for one polarisation and positive for another, and that is the widest of several such stretches. But to count as hyperbolic it has to be larger in size than ε₂ in both, and no such range is 0.05 eV wide. Within that stretch it comes nearest at 2.49 eV, where ε is −7.6 + 12i along a, −1.6 + 10i along b and 4.7 + 7.4i along c."]}, "run_times": {"this_property": ["r²SCAN single point with independent-particle optics (12 atoms, 288 k-points, 144-point k-mesh for the optics, 178 bands, k·p interpolation between the k-points): 3.5 min on 4 vCPUs (Intel Xeon)."]}}